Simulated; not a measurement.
{"formula": "BaAu2InSn", "space_group": "P4/nmm", "property": "surface energy and work function", "of": {"face": "(1 1 2)", "termination": "AuIn, with Ba2Au2Sn2 at 0.75 Å beneath it as cut"}, "method": {"name": "r²SCAN on a slab", "program": "dft", "known_error": "In our r²SCAN tests, work functions were 0.2 eV too low on average and up to 0.7 (37 faces of 16 crystals), and five elements' mean surface energies within 21% of measurement; compounds' are untested."}, "notes": ["The surface stress is rough: in our test on one face of a metal, it went from 0.8 to 1.9 N/m with the mesh and the thickness.", "The cut breaks 8.9 Ba–Au (3.64 to 3.75 Å), 6.7 Ba–In (3.77 to 3.93 Å), 4.4 Au–In (2.78 Å), 4.4 Au–Sn (2.83 Å) and 4.4 Ba–Sn (3.69 Å) bonds per nm², for the two new faces together.", "The slab is bare and stoichiometric. A learned potential (PET-OMat) chose its cut and starting positions, from which r²SCAN relaxed it, with its middle held. A reconstruction may have been missed, and no other thickness was tried.", "The values leave out spin–orbit coupling."], "values": {"surface_energy_J_per_m2": 0.6, "work_function_eV": 3.54, "tensile_surface_stress_averaged_over_directions_N_per_m": 1.0, "outer_atoms_move_out_from_slab_middle_A": {"Au": -0.62, "In": -0.02}}, "structure": {"origin_choice": 2, "cell": {"a": 4.949, "c": 10.815}, "sites": [["Ba", "2c", 0.25, 0.25, 0.2467], ["Au", "2a", 0.75, 0.25, 0], ["Au", "2c", 0.25, 0.25, 0.6276], ["In", "2c", 0.25, 0.25, 0.8831], ["Sn", "2b", 0.75, 0.25, 0.5]], "relaxed_in": "r²SCAN", "starting_structure": "a calculated one from the Open Quantum Materials Database", "slab": {"atoms": 40, "thickness_A": 11.8, "surface_cell": {"a": 7.0, "b": 12.88, "gamma": 90.0}}}, "ground_state": {"method": "r²SCAN", "program": "dft", "energy_above_hull_meV_per_atom": 23, "magnetic_order": "none"}, "run_times": {"this_property": ["The learned potential PET-OMat, first guess at the structure, which DFT may not use (10 atoms): 9 s on 4 vCPUs (AMD EPYC).", "The learned potential PET-OMat, screening and relaxations of candidate slabs, 3 runs (at most 112 atoms): from 27 s (1 face) to 7.2 min (13 faces) on 16 vCPUs (AMD EPYC), summing to 8.6 min.", "r²SCAN relaxation in a fixed cell, 4 runs (cell with vacuum): from 66 s (20 atoms, 64 k-points, 4 steps) to 1.7 min (40 atoms, 18 k-points, 5 steps) on 16 vCPUs (Intel Xeon), summing to 5.5 min.", "r²SCAN single point, 8 runs: from 7 s (10 atoms, 726 k-points) to 1.7 min (40 atoms, 40 k-points, cell with vacuum) on 16 vCPUs, summing to 6.8 min.", "Together these used 5.6 vCPU-hours.", "These runs were for 4 cuts of its faces together."]}}